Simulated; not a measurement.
{"formula": "SrMg2RhGa", "space_group": "P4/mmm", "property": "Bader charges", "method": {"name": "r²SCAN, with Bader's analysis of the density", "program": "our DFT code", "known_error": "In our tests on over 100 crystals, our DFT code's and VASP's mean charges of an element differed by 0.01 e in the median, and by about 0.3 e at most, in perchlorates, where our DFT code's match a calculation with all the electrons."}, "notes": ["A Bader charge is not an oxidation state: in a salt it's usually smaller, and in an alloy it also counts how the atoms share the space.", "Our own script averages the atoms' charges, and gives any maximum of the density on a bond between two like atoms of a non-metal or metalloid to those atoms.", "Electrons between the atoms, as in an electride, count as an atom's unless the density has a maximum there."], "caution": "The crystal's structure or ground state is in some doubt; see the notes after the results.", "structure": {"cell": {"a": 4.985, "c": 4.828}, "sites": [["Sr", "1a", 0, 0, 0], ["Mg", "2e", 0, 0.5, 0.5], ["Rh", "1d", 0.5, 0.5, 0.5], ["Ga", "1c", 0.5, 0.5, 0]], "relaxed_in": "r²SCAN", "starting_structure": "a calculated one from the Alexandria database"}, "values": {"mean_charges_e": {"Sr": 1.27, "Mg": 1.25, "Rh": -3.42, "Ga": -0.36}, "mean_basin_volumes_Å3": {"Sr": 22.8, "Mg": 10.8, "Rh": 48.1, "Ga": 27.5}}, "ground_state": {"method": "r²SCAN", "program": "our DFT code", "energy_above_hull_meV_per_atom": 61, "magnetic_order": "ferromagnetic"}, "notes_on_the_results": {"notes": ["The remaining notes are on the crystal's structure and ground state.", "DFT often gives a metal weak moments that the real one lacks, so this one's may not be real."]}, "run_times": {"this_property": ["Our DFT code, r²SCAN single point with Bader charges (5 atoms, 686 k-points, spin-polarised): 46 s on 4 vCPUs (AMD EPYC)."]}}